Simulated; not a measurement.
{"material": "PdGa on ZnTe(110)", "family": "metallic compounds on III–V and II–VI semiconductors", "design": {"semiconductor": "ZnTe", "face": "(110)", "contact": "PdGa"}, "name": "PdGa on ZnTe(110)", "semiconductor": "ZnTe", "semiconductor_face": "(110)", "contact": "PdGa", "contact_structure": "relaxed from COD 8103055", "contact_space_group": "P2_13", "spin": "none, so any magnetic order is left out", "terminating_element": null, "segregated_element": null, "method": "Periodic cells of alternating semiconductor and contact, each with two interfaces and its own orientation of the contact, which takes the strain. The learned potential PET-MAD chose each cell's endings and arrangement. Our DFT code then relaxed all but the semiconductor's middle in r²SCAN (PAW, 480 eV). A barrier joins r²SCAN's Fermi level to the bulk's HSE06 band edges through the electrostatic potential in that middle, with spin–orbit coupling in the valence edge. It and the interface energy are means of the cell's two interfaces. The interface energy is against the bulk semiconductor and the strained contact, whose strain energy is the learned potential's, at the chemical potentials given, which are in the middle of any range that is left free, and against the pure element for any added atoms. That with no reservoir has each cell at the potentials that favour it least, of those that the two crystals allow. A relaxation has settled once its forces are under 0.12 eV/Å and the next step promises under 0.03 eV, or once they are under 0.35 eV/Å and two steps have gained under 0.03 eV.", "check_against_measurements": {"summary": "This method failed its comparison with measurements on such contacts. Against 47 published barriers of cleanly laid contacts on III–V crystals, nearly all pure metals and two on an antimony-covered face, it was 0.30 eV off (root mean square), and 0.19 eV too low on average. The difference between two contacts on one crystal was 0.22 eV off, which is worse than the 0.17 eV of predicting none, though the difference between two semiconductors under one metal did beat that. These compounds, the ordered alloys and interface energies are unchecked. So these values are this method's, and aren't known to be a real contact's.", "properties": {}}, "notes": ["every interface is clean and at 0 K; the search lets the outer 3 to 4 Å of each crystal mix, which for a reactive metal can take up most or all of the contact, as that may be only 11 Å thick", "the search is short and can miss the lowest arrangement, and the barriers have no image lowering or band bending", "the k-mesh is shifted to leave out the zone's centre, so states at a band's very edge aren't sampled; a negative barrier means that the Fermi level lies in the band, and its size is rough", "VASP supplied the band edges' small steps from the k-mesh to the true extrema, and the spin–orbit shift", "the comparison with measurements above has no II–VI crystal; in a separate one, electron barriers on ZnS, ZnTe and CdTe were nearly 0.4 eV too low"], "electron_barrier_eV": 1.25, "hole_barrier_eV": 0.71, "hse06_band_gap_eV": 1.96, "interface_energy_J_per_m2": 1.06, "interface_energy_with_no_reservoir_J_per_m2": 1.48, "values_are": "means over the cells", "cells_without_a_result": 0, "barrier_standard_error_eV": 0.1, "barrier_standard_error_is": "from the 0.14 eV by which such a contact's cells usually scatter", "chemical_potentials_against_the_elements_eV": {"Zn": -0.57, "Te": -0.57, "Pd": -0.66, "Ga": -0.66}, "cells": [{"contact_face": "(110)", "contact_strains_percent": [1.8, 1.8], "area_angstrom2": 105.8, "formula": "Ga38Pd47Te52Zn51", "electron_barrier_eV": 1.21, "hole_barrier_eV": 0.75, "interface_energy_J_per_m2": 1.05, "k_mesh": [4, 2, 1], "largest_force_eV_per_angstrom": 0.071, "relaxation_settled": true, "thickest_mixed_layer_angstrom": 0.0, "contact_atoms": 85, "contact_atoms_over_3.6_angstrom_from_the_semiconductors": 52, "structure_from_the_learned_potential": {"lattice_angstrom": [[8.647, 0.0, 0.0], [0.0, 12.229, 0.0], [-1.714, 3.912, 39.932]], "species": ["Ga", "Ga", "Ga", "Ga", "Ga", "Ga", "Ga", "Pd", "Pd", "Ga", "Pd", "Ga", "Pd", "Pd", "Pd", "Pd", "Pd", "Pd", "Pd", "Pd", "Ga", "Pd", "Ga", "Zn", "Zn", "Zn", "Te", "Te", "Te", "Te", "Te", "Zn", "Te", "Te", "Te", "Zn", "Zn", "Zn", "Zn", "Zn", "Te", "Zn", "Zn", "Te", "Te", "Te", "Te", "Te", "Te", "Te", "Zn", "Zn", "Zn", "Zn", "Te", "Te", "Te", "Te", "Zn", "Zn", "Zn", "Zn", "Te", "Te", "Te", "Te", "Zn", "Zn", "Zn", "Zn", "Te", "Te", "Te", "Te", "Zn", "Zn", "Zn", "Zn", "Te", "Te", "Te", "Te", "Zn", "Zn", "Zn", "Zn", "Te", "Te", "Te", "Te", "Zn", "Zn", "Zn", "Zn", "Zn", "Zn", "Zn", "Te", "Te", "Te", "Zn", "Te", "Te", "Te", "Zn", "Zn", "Te", "Zn", "Te", "Zn", "Zn", "Zn", "Te", "Te", "Zn", "Zn", "Te", "Te", "Te", "Te", "Te", "Zn", "Te", "Zn", "Zn", "Zn", "Pd", "Pd", "Pd", "Pd", "Pd", "Pd", "Pd", "Pd", "Ga", "Pd", "Ga", "Pd", "Ga", "Pd", "Ga", "Ga", "Ga", "Ga", "Ga", "Ga", "Pd", "Ga", "Ga", "Pd", "Ga", "Pd", "Pd", "Pd", "Pd", "Pd", "Pd", "Pd", "Ga", "Ga", "Ga", "Pd", "Pd", "Pd", "Ga", "Ga", "Ga", "Ga", "Ga", "Ga", "Pd", "Pd", "Pd", "Ga", "Ga", "Ga", "Pd", "Pd", "Pd", "Pd", "Pd", "Pd", "Ga", "Ga", "Ga", "Pd", "Pd", "Pd"], "cartesian_positions_angstrom": [[5.346, 1.998, -15.823], [8.242, 10.174, -15.804], [2.534, 6.146, -15.707], [5.367, 5.044, -15.466], [8.252, 0.97, -15.428], [2.541, 9.117, -15.309], [7.279, 7.464, -14.759], [4.66, 7.438, -14.786], [7.468, 3.385, -14.782], [4.248, 11.438, -14.626], [1.674, 11.565, -14.716], [1.43, 3.414, -14.586], [0.571, 5.878, -14.068], [3.376, 1.842, -14.064], [6.292, 9.885, -13.918], [6.206, 0.68, -13.878], [0.503, 8.976, -13.863], [3.482, 4.755, -13.848], [6.344, 5.566, -13.235], [3.523, 9.516, -13.067], [5.379, 3.177, -13.098], [0.248, 1.486, -13.07], [8.367, 11.212, -12.952], [8.317, 4.098, -12.431], [4.564, 11.822, -12.046], [4.205, 6.423, -12.071], [1.838, 7.53, -11.985], [6.345, 8.026, -11.957], [2.444, 1.33, -11.62], [6.688, 1.42, -11.38], [8.636, 10.756, -9.91], [2.03, 9.099, -9.8], [0.065, 4.583, -9.802], [4.335, 4.761, -9.783], [4.282, 10.58, -9.721], [2.272, 3.109, -9.675], [6.543, 9.25, -9.54], [6.475, 3.292, -9.404], [0.007, 12.193, -7.635], [4.279, 12.205, -7.578], [2.158, 7.664, -7.578], [0.035, 6.126, -7.564], [4.303, 6.132, -7.542], [2.156, 1.529, -7.555], [6.504, 7.604, -7.534], [6.46, 1.488, -7.512], [0.0, 10.701, -5.405], [0.0, 4.586, -5.405], [4.324, 10.701, -5.405], [4.324, 4.586, -5.405], [2.162, 3.057, -5.405], [2.162, 9.172, -5.405], [6.486, 3.057, -5.405], [6.486, 9.172, -5.405], [2.162, 1.529, -3.243], [2.162, 7.643, -3.243], [6.486, 1.529, -3.243], [6.486, 7.643, -3.243], [4.324, 6.115, -3.243], [4.324, 0.0, -3.243], [0.0, 6.115, -3.243], [0.0, 0.0, -3.243], [4.324, 4.586, -1.081], [4.324, 10.701, -1.081], [0.0, 4.586, -1.081], [0.0, 10.701, -1.081], [6.486, 9.172, -1.081], [6.486, 3.057, -1.081], [2.162, 9.172, -1.081], [2.162, 3.057, -1.081], [6.486, 7.643, 1.081], [6.486, 1.529, 1.081], [2.162, 7.643, 1.081], [2.162, 1.529, 1.081], [0.0, 0.0, 1.081], [0.0, 6.115, 1.081], [4.324, 0.0, 1.081], [4.324, 6.115, 1.081], [0.0, 10.701, 3.243], [0.0, 4.586, 3.243], [4.324, 10.701, 3.243], [4.324, 4.586, 3.243], [2.162, 3.057, 3.243], [2.162, 9.172, 3.243], [6.486, 3.057, 3.243], [6.486, 9.172, 3.243], [2.162, 1.529, 5.405], [2.162, 7.643, 5.405], [6.486, 1.529, 5.405], [6.486, 7.643, 5.405], [4.324, 6.115, 5.405], [4.324, 0.0, 5.405], [0.0, 6.115, 5.405], [0.0, 0.0, 5.405], [2.174, 3.086, 7.53], [6.478, 9.181, 7.538], [6.475, 3.072, 7.552], [0.006, 10.69, 7.568], [8.646, 4.595, 7.57], [4.319, 10.698, 7.573], [2.172, 9.155, 7.576], [4.324, 4.61, 7.615], [2.179, 1.54, 9.667], [6.46, 7.615, 9.67], [0.004, 0.04, 9.69], [0.006, 6.149, 9.713], [6.469, 1.527, 9.706], [4.318, 12.226, 9.726], [2.191, 7.63, 9.768], [4.329, 6.046, 9.871], [6.465, 9.289, 11.659], [2.218, 3.155, 11.729], [8.634, 4.562, 11.83], [8.639, 10.713, 11.836], [2.175, 9.234, 11.847], [6.441, 3.048, 11.852], [4.316, 10.765, 11.956], [4.34, 4.644, 12.168], [1.923, 1.483, 13.81], [6.496, 7.753, 13.85], [6.54, 1.555, 14.07], [4.198, 0.16, 14.104], [2.131, 7.764, 14.154], [0.205, 5.656, 14.184], [8.385, 11.823, 14.258], [5.39, 5.173, 14.978], [2.789, 5.187, 15.077], [8.581, 9.255, 15.15], [4.479, 7.739, 15.707], [7.371, 3.626, 15.739], [1.802, 11.748, 15.805], [7.446, 6.557, 16.111], [4.584, 10.788, 16.136], [1.729, 2.665, 16.151], [6.504, 9.106, 16.578], [7.504, 11.49, 16.711], [0.771, 4.951, 16.686], [4.55, 3.372, 16.726], [3.706, 0.93, 16.735], [1.683, 7.451, 16.816], [6.596, 1.777, 17.244], [3.718, 5.867, 17.299], [0.896, 9.968, 17.3], [0.738, 0.82, 17.655], [3.638, 8.976, 17.721], [6.525, 4.827, 17.759], [5.75, 7.325, 18.36], [5.531, 11.359, 18.403], [8.357, 7.284, 18.424], [8.656, 3.204, 18.418], [2.633, 3.24, 18.446], [2.878, 11.366, 18.462], [4.587, 1.609, 19.096], [1.691, 5.681, 19.094], [7.477, 9.728, 19.107], [4.566, 4.674, 19.427], [1.664, 8.73, 19.425], [7.45, 0.562, 19.374], [6.585, 2.949, 20.061], [3.678, 7.055, 20.066], [0.789, 11.117, 20.084], [1.663, 1.342, 20.081], [7.429, 5.411, 20.099], [4.56, 9.503, 20.082], [3.688, 12.053, 20.752], [0.811, 3.878, 20.742], [6.57, 7.938, 20.72], [3.652, 2.813, 21.172], [0.754, 6.903, 21.146], [6.56, 10.974, 21.136], [5.769, 1.179, 21.778], [2.884, 5.246, 21.769], [0.02, 9.338, 21.834], [5.483, 5.243, 21.836], [2.608, 9.339, 21.811], [8.38, 1.189, 21.79], [7.437, 3.627, 22.481], [4.585, 7.714, 22.48], [1.683, 11.809, 22.503], [7.432, 6.705, 22.8], [4.581, 10.777, 22.77], [1.645, 2.619, 22.817], [0.796, 4.983, 23.511], [6.628, 9.077, 23.516], [3.682, 0.913, 23.529], [4.507, 3.323, 23.53], [1.634, 7.426, 23.461], [7.473, 11.554, 23.446]]}, "structure_relaxed_in_r2scan": {"lattice_angstrom": [[8.647, 0.0, 0.0], [0.0, 12.229, 0.0], [-1.72, 3.965, 39.917]], "species": ["Ga", "Ga", "Ga", "Ga", "Ga", "Ga", "Ga", "Pd", "Pd", "Ga", "Pd", "Ga", "Pd", "Pd", "Pd", "Pd", "Pd", "Pd", "Pd", "Pd", "Ga", "Pd", "Ga", "Zn", "Zn", "Zn", "Te", "Te", "Te", "Te", "Te", "Zn", "Te", "Te", "Te", "Zn", "Zn", "Zn", "Zn", "Zn", "Te", "Zn", "Zn", "Te", "Te", "Te", "Te", "Te", "Te", "Te", "Zn", "Zn", "Zn", "Zn", "Te", "Te", "Te", "Te", "Zn", "Zn", "Zn", "Zn", "Te", "Te", "Te", "Te", "Zn", "Zn", "Zn", "Zn", "Te", "Te", "Te", "Te", "Zn", "Zn", "Zn", "Zn", "Te", "Te", "Te", "Te", "Zn", "Zn", "Zn", "Zn", "Te", "Te", "Te", "Te", "Zn", "Zn", "Zn", "Zn", "Zn", "Zn", "Zn", "Te", "Te", "Te", "Zn", "Te", "Te", "Te", "Zn", "Zn", "Te", "Zn", "Te", "Zn", "Zn", "Zn", "Te", "Te", "Zn", "Zn", "Te", "Te", "Te", "Te", "Te", "Zn", "Te", "Zn", "Zn", "Zn", "Pd", "Pd", "Pd", "Pd", "Pd", "Pd", "Pd", "Pd", "Ga", "Pd", "Ga", "Pd", "Ga", "Pd", "Ga", "Ga", "Ga", "Ga", "Ga", "Ga", "Pd", "Ga", "Ga", "Pd", "Ga", "Pd", "Pd", "Pd", "Pd", "Pd", "Pd", "Pd", "Ga", "Ga", "Ga", "Pd", "Pd", "Pd", "Ga", "Ga", "Ga", "Ga", "Ga", "Ga", "Pd", "Pd", "Pd", "Ga", "Ga", "Ga", "Pd", "Pd", "Pd", "Pd", "Pd", "Pd", "Ga", "Ga", "Ga", "Pd", "Pd", "Pd"], "cartesian_positions_angstrom": [[5.344, 1.945, -15.82], [8.266, 10.11, -15.825], [2.535, 6.089, -15.733], [5.355, 5.021, -15.495], [8.26, 0.941, -15.433], [2.517, 9.12, -15.322], [7.273, 7.416, -14.797], [4.656, 7.39, -14.808], [7.482, 3.33, -14.786], [4.269, 11.407, -14.679], [1.711, 11.545, -14.67], [1.435, 3.393, -14.624], [0.549, 5.851, -14.083], [3.344, 1.807, -14.032], [6.261, 9.879, -13.919], [6.213, 0.624, -13.834], [0.49, 8.934, -13.834], [3.476, 4.73, -13.858], [6.286, 5.517, -13.231], [3.533, 9.47, -13.059], [5.362, 3.131, -13.187], [0.277, 1.498, -13.071], [8.318, 11.231, -13.058], [8.288, 4.094, -12.44], [4.509, 11.797, -12.088], [4.151, 6.463, -12.154], [1.82, 7.579, -11.909], [6.348, 8.047, -12.019], [2.431, 1.305, -11.591], [6.737, 1.503, -11.387], [8.645, 10.786, -9.889], [2.039, 9.149, -9.76], [0.075, 4.611, -9.789], [4.324, 4.808, -9.786], [4.319, 10.587, -9.722], [2.277, 3.134, -9.68], [6.584, 9.259, -9.548], [6.463, 3.353, -9.394], [0.009, 12.201, -7.637], [4.286, 12.218, -7.593], [2.161, 7.675, -7.556], [0.044, 6.133, -7.562], [4.299, 6.144, -7.543], [2.161, 1.536, -7.555], [6.509, 7.607, -7.533], [6.463, 1.506, -7.515], [0.0, 10.701, -5.405], [0.0, 4.586, -5.405], [4.324, 10.701, -5.405], [4.324, 4.586, -5.405], [2.162, 3.057, -5.405], [2.162, 9.172, -5.405], [6.486, 3.057, -5.405], [6.486, 9.172, -5.405], [2.162, 1.529, -3.243], [2.162, 7.643, -3.243], [6.486, 1.529, -3.243], [6.486, 7.643, -3.243], [4.324, 6.115, -3.243], [4.324, 0.0, -3.243], [0.0, 6.115, -3.243], [0.0, 0.0, -3.243], [4.324, 4.586, -1.081], [4.324, 10.701, -1.081], [0.0, 4.586, -1.081], [0.0, 10.701, -1.081], [6.486, 9.172, -1.081], [6.486, 3.057, -1.081], [2.162, 9.172, -1.081], [2.162, 3.057, -1.081], [6.486, 7.643, 1.081], [6.486, 1.529, 1.081], [2.162, 7.643, 1.081], [2.162, 1.529, 1.081], [0.0, 0.0, 1.081], [0.0, 6.115, 1.081], [4.324, 0.0, 1.081], [4.324, 6.115, 1.081], [0.0, 10.701, 3.243], [0.0, 4.586, 3.243], [4.324, 10.701, 3.243], [4.324, 4.586, 3.243], [2.162, 3.057, 3.243], [2.162, 9.172, 3.243], [6.486, 3.057, 3.243], [6.486, 9.172, 3.243], [2.162, 1.529, 5.405], [2.162, 7.643, 5.405], [6.486, 1.529, 5.405], [6.486, 7.643, 5.405], [4.324, 6.115, 5.405], [4.324, 0.0, 5.405], [0.0, 6.115, 5.405], [0.0, 0.0, 5.405], [2.172, 3.083, 7.534], [6.479, 9.18, 7.544], [6.475, 3.074, 7.557], [0.004, 10.693, 7.567], [8.648, 4.595, 7.569], [4.32, 10.698, 7.571], [2.169, 9.158, 7.578], [4.322, 4.605, 7.604], [2.176, 1.528, 9.665], [6.454, 7.606, 9.666], [-0.005, 0.038, 9.707], [0.007, 6.154, 9.726], [6.469, 1.537, 9.713], [4.325, 12.224, 9.738], [2.195, 7.63, 9.755], [4.322, 6.036, 9.868], [6.463, 9.269, 11.67], [2.214, 3.153, 11.724], [8.629, 4.555, 11.831], [8.637, 10.695, 11.837], [2.195, 9.244, 11.844], [6.42, 3.062, 11.87], [4.341, 10.773, 11.963], [4.318, 4.649, 12.148], [1.983, 1.451, 13.808], [6.464, 7.69, 13.858], [6.602, 1.568, 14.086], [4.282, 0.182, 14.134], [2.086, 7.799, 14.154], [0.255, 5.652, 14.189], [8.37, 11.789, 14.271], [5.407, 5.195, 15.04], [2.814, 5.194, 15.09], [8.582, 9.274, 15.177], [4.416, 7.735, 15.693], [7.373, 3.645, 15.766], [1.749, 11.772, 15.818], [7.48, 6.58, 16.092], [4.533, 10.786, 16.137], [1.728, 2.673, 16.122], [6.44, 9.112, 16.56], [7.49, 11.452, 16.721], [0.774, 4.936, 16.695], [4.558, 3.373, 16.74], [3.679, 0.926, 16.744], [1.694, 7.423, 16.798], [6.595, 1.809, 17.289], [3.709, 5.866, 17.343], [0.882, 9.979, 17.323], [0.724, 0.825, 17.679], [3.673, 8.946, 17.756], [6.539, 4.859, 17.781], [5.77, 7.31, 18.332], [5.525, 11.348, 18.423], [8.359, 7.297, 18.428], [8.679, 3.192, 18.413], [2.622, 3.263, 18.467], [2.886, 11.342, 18.447], [4.566, 1.652, 19.071], [1.664, 5.704, 19.103], [7.457, 9.729, 19.118], [4.566, 4.684, 19.426], [1.657, 8.73, 19.385], [7.435, 0.554, 19.339], [6.582, 2.957, 20.067], [3.66, 7.052, 20.071], [0.774, 11.107, 20.092], [1.663, 1.305, 20.073], [7.43, 5.39, 20.113], [4.574, 9.46, 20.102], [3.694, 12.057, 20.724], [0.805, 3.883, 20.737], [6.576, 7.918, 20.703], [3.657, 2.817, 21.169], [0.779, 6.905, 21.158], [6.577, 10.967, 21.146], [5.795, 1.169, 21.744], [2.932, 5.235, 21.759], [0.045, 9.324, 21.82], [5.5, 5.266, 21.832], [2.604, 9.349, 21.794], [8.376, 1.212, 21.754], [7.431, 3.654, 22.504], [4.57, 7.732, 22.486], [1.652, 11.865, 22.508], [7.436, 6.709, 22.78], [4.568, 10.793, 22.738], [1.643, 2.644, 22.783], [0.798, 4.986, 23.485], [6.606, 9.078, 23.467], [3.676, 0.924, 23.474], [4.515, 3.315, 23.536], [1.618, 7.406, 23.477], [7.478, 11.547, 23.458]]}}, {"contact_face": "(110)", "contact_strains_percent": [1.8, 1.8], "area_angstrom2": 105.8, "formula": "Ga42Pd49Te52Zn52", "electron_barrier_eV": 1.29, "hole_barrier_eV": 0.67, "interface_energy_J_per_m2": 1.06, "rough_electron_barriers_at_the_semiconductors_upper_and_lower_faces_from_the_field_in_its_middle_eV": [1.2, 1.38], "k_mesh": [4, 2, 1], "largest_force_eV_per_angstrom": 0.091, "relaxation_settled": true, "thickest_mixed_layer_angstrom": 0.9, "contact_atoms": 91, "contact_atoms_over_3.6_angstrom_from_the_semiconductors": 55, "structure_from_the_learned_potential": {"lattice_angstrom": [[8.647, 0.0, 0.0], [0.0, 12.229, 0.0], [-3.84, 3.81, 40.906]], "species": ["Ga", "Ga", "Ga", "Ga", "Ga", "Ga", "Ga", "Pd", "Pd", "Ga", "Pd", "Ga", "Pd", "Pd", "Pd", "Pd", "Pd", "Pd", "Pd", "Ga", "Pd", "Ga", "Pd", "Ga", "Zn", "Zn", "Zn", "Zn", "Te", "Pd", "Te", "Te", "Te", "Te", "Te", "Te", "Te", "Zn", "Zn", "Zn", "Zn", "Zn", "Zn", "Zn", "Te", "Zn", "Te", "Te", "Te", "Te", "Te", "Te", "Te", "Zn", "Zn", "Zn", "Zn", "Te", "Te", "Te", "Te", "Zn", "Zn", "Zn", "Zn", "Te", "Te", "Te", "Te", "Zn", "Zn", "Zn", "Zn", "Te", "Te", "Te", "Te", "Zn", "Zn", "Zn", "Zn", "Te", "Te", "Te", "Te", "Zn", "Zn", "Zn", "Zn", "Te", "Te", "Te", "Te", "Zn", "Zn", "Zn", "Zn", "Zn", "Zn", "Zn", "Te", "Zn", "Te", "Te", "Te", "Te", "Te", "Zn", "Te", "Zn", "Te", "Zn", "Zn", "Zn", "Zn", "Zn", "Te", "Zn", "Te", "Te", "Te", "Te", "Te", "Te", "Te", "Zn", "Zn", "Zn", "Zn", "Ga", "Pd", "Pd", "Pd", "Ga", "Ga", "Pd", "Pd", "Pd", "Pd", "Pd", "Pd", "Ga", "Ga", "Ga", "Pd", "Pd", "Pd", "Ga", "Ga", "Ga", "Ga", "Ga", "Ga", "Pd", "Pd", "Pd", "Ga", "Ga", "Ga", "Pd", "Pd", "Pd", "Pd", "Pd", "Pd", "Ga", "Ga", "Ga", "Pd", "Pd", "Pd", "Ga", "Ga", "Ga", "Ga", "Ga", "Ga", "Pd", "Pd", "Pd", "Ga", "Ga", "Ga", "Pd", "Pd", "Pd", "Pd", "Pd", "Pd", "Ga", "Ga", "Ga", "Pd", "Pd", "Pd"], "cartesian_positions_angstrom": [[6.931, 3.531, -16.285], [1.19, 11.643, -16.263], [4.012, 7.583, -16.151], [6.992, 0.474, -15.917], [4.007, 4.506, -15.804], [1.125, 8.58, -15.791], [2.275, 2.142, -15.231], [4.855, 2.092, -15.289], [7.752, 10.281, -15.243], [5.114, 10.193, -15.101], [1.905, 6.168, -15.16], [7.945, 6.137, -15.026], [3.176, 11.885, -14.567], [5.997, 7.77, -14.449], [0.274, 3.777, -14.474], [0.34, 0.798, -14.331], [6.004, 4.668, -14.266], [3.093, 8.918, -14.096], [6.032, 12.103, -13.674], [6.976, 2.398, -13.644], [3.051, 3.974, -13.533], [4.141, 6.307, -13.447], [0.213, 8.07, -13.483], [1.175, 10.6, -13.486], [4.118, 1.508, -12.906], [7.026, 9.909, -12.787], [0.949, 5.441, -12.653], [4.095, 10.85, -12.423], [1.71, 1.931, -12.013], [8.393, 11.879, -11.954], [6.696, 7.487, -11.792], [2.317, 7.657, -11.798], [6.292, 1.363, -11.298], [4.284, 4.72, -9.907], [0.024, 4.748, -9.908], [4.324, 10.634, -9.762], [0.036, 10.624, -9.672], [6.507, 9.129, -9.642], [2.144, 3.234, -9.598], [2.187, 9.143, -9.532], [6.467, 3.366, -9.516], [4.316, 6.023, -7.629], [8.631, 6.093, -7.61], [4.336, 0.036, -7.577], [2.163, 1.536, -7.588], [0.006, 12.235, -7.568], [6.504, 1.561, -7.544], [6.457, 7.594, -7.524], [2.165, 7.568, -7.483], [0.0, 10.701, -5.405], [0.0, 4.586, -5.405], [4.324, 10.701, -5.405], [4.324, 4.586, -5.405], [2.162, 3.057, -5.405], [2.162, 9.172, -5.405], [6.486, 3.057, -5.405], [6.486, 9.172, -5.405], [2.162, 1.529, -3.243], [2.162, 7.643, -3.243], [6.486, 1.529, -3.243], [6.486, 7.643, -3.243], [4.324, 6.115, -3.243], [4.324, 0.0, -3.243], [0.0, 6.115, -3.243], [0.0, 0.0, -3.243], [4.324, 4.586, -1.081], [4.324, 10.701, -1.081], [0.0, 4.586, -1.081], [0.0, 10.701, -1.081], [6.486, 9.172, -1.081], [6.486, 3.057, -1.081], [2.162, 9.172, -1.081], [2.162, 3.057, -1.081], [6.486, 7.643, 1.081], [6.486, 1.529, 1.081], [2.162, 7.643, 1.081], [2.162, 1.529, 1.081], [0.0, 0.0, 1.081], [0.0, 6.115, 1.081], [4.324, 0.0, 1.081], [4.324, 6.115, 1.081], [0.0, 10.701, 3.243], [0.0, 4.586, 3.243], [4.324, 10.701, 3.243], [4.324, 4.586, 3.243], [2.162, 3.057, 3.243], [2.162, 9.172, 3.243], [6.486, 3.057, 3.243], [6.486, 9.172, 3.243], [2.162, 1.529, 5.405], [2.162, 7.643, 5.405], [6.486, 1.529, 5.405], [6.486, 7.643, 5.405], [4.324, 6.115, 5.405], [4.324, 0.0, 5.405], [0.0, 6.115, 5.405], [0.0, 0.0, 5.405], [2.162, 9.213, 7.511], [6.478, 3.048, 7.546], [2.175, 3.064, 7.552], [8.64, 4.574, 7.571], [6.49, 9.182, 7.562], [8.648, 10.718, 7.581], [4.334, 4.597, 7.593], [4.325, 10.713, 7.602], [2.162, 7.635, 9.619], [6.482, 1.456, 9.663], [8.64, 6.158, 9.685], [2.174, 1.538, 9.723], [4.341, 6.155, 9.742], [6.493, 7.682, 9.755], [0.035, 12.17, 9.808], [4.294, 12.195, 9.821], [6.428, 3.2, 11.566], [2.078, 9.212, 11.68], [2.214, 3.161, 11.786], [8.638, 4.596, 11.844], [6.592, 9.289, 11.856], [4.357, 4.742, 11.995], [4.292, 10.638, 12.036], [0.043, 10.816, 12.066], [2.121, 7.241, 13.744], [6.366, 1.752, 13.828], [2.346, 1.477, 13.893], [6.654, 7.955, 14.238], [8.542, 5.497, 14.35], [4.928, 5.89, 14.563], [3.65, 11.115, 14.646], [0.053, 2.176, 14.946], [1.445, 9.353, 15.111], [1.034, 11.858, 15.545], [6.684, 3.936, 15.515], [4.022, 8.248, 15.51], [7.074, 11.947, 15.675], [4.131, 3.764, 15.747], [2.22, 5.502, 16.119], [7.861, 9.577, 16.23], [5.123, 1.428, 16.305], [2.194, 2.429, 16.498], [5.093, 10.703, 16.647], [7.79, 6.551, 16.525], [0.182, 4.192, 16.988], [3.11, 0.098, 17.18], [5.865, 8.282, 17.255], [5.021, 5.787, 17.23], [2.295, 9.901, 17.349], [8.01, 1.67, 17.334], [3.004, 7.379, 17.687], [0.202, 11.36, 17.904], [6.018, 3.27, 17.893], [0.234, 8.308, 18.158], [3.001, 4.316, 18.251], [5.998, 0.219, 18.348], [3.881, 1.893, 18.903], [6.786, 10.011, 18.961], [0.971, 5.932, 18.818], [4.186, 10.0, 19.051], [7.011, 5.92, 18.9], [1.296, 1.885, 18.942], [2.208, 11.656, 19.641], [5.07, 7.532, 19.633], [7.985, 3.493, 19.611], [2.207, 8.548, 19.898], [5.054, 4.507, 19.913], [7.988, 0.426, 19.975], [0.229, 10.257, 20.615], [3.056, 6.206, 20.545], [5.965, 2.13, 20.6], [5.094, 11.9, 20.658], [7.997, 7.819, 20.573], [2.205, 3.743, 20.611], [3.078, 1.221, 21.261], [5.987, 9.329, 21.293], [0.209, 5.314, 21.199], [3.088, 10.398, 21.694], [6.007, 6.309, 21.645], [0.208, 2.234, 21.693], [0.997, 12.04, 22.341], [3.882, 7.989, 22.298], [6.778, 3.895, 22.301], [1.279, 7.998, 22.324], [4.162, 3.886, 22.328], [7.037, 12.015, 22.374], [7.982, 9.592, 23.054], [2.213, 5.532, 22.957], [5.089, 1.432, 23.019], [7.998, 6.541, 23.259], [2.202, 2.445, 23.321], [5.079, 10.597, 23.343], [5.963, 8.245, 24.016], [0.215, 4.132, 23.955], [3.072, 0.066, 24.044], [2.199, 9.874, 24.031], [5.116, 5.813, 23.966], [7.986, 1.626, 24.042]]}, "structure_relaxed_in_r2scan": {"lattice_angstrom": [[8.647, 0.0, 0.0], [0.0, 12.229, 0.0], [-3.818, 3.795, 40.884]], "species": ["Ga", "Ga", "Ga", "Ga", "Ga", "Ga", "Ga", "Pd", "Pd", "Ga", "Pd", "Ga", "Pd", "Pd", "Pd", "Pd", "Pd", "Pd", "Pd", "Ga", "Pd", "Ga", "Pd", "Ga", "Zn", "Zn", "Zn", "Zn", "Te", "Pd", "Te", "Te", "Te", "Te", "Te", "Te", "Te", "Zn", "Zn", "Zn", "Zn", "Zn", "Zn", "Zn", "Te", "Zn", "Te", "Te", "Te", "Te", "Te", "Te", "Te", "Zn", "Zn", "Zn", "Zn", "Te", "Te", "Te", "Te", "Zn", "Zn", "Zn", "Zn", "Te", "Te", "Te", "Te", "Zn", "Zn", "Zn", "Zn", "Te", "Te", "Te", "Te", "Zn", "Zn", "Zn", "Zn", "Te", "Te", "Te", "Te", "Zn", "Zn", "Zn", "Zn", "Te", "Te", "Te", "Te", "Zn", "Zn", "Zn", "Zn", "Zn", "Zn", "Zn", "Te", "Zn", "Te", "Te", "Te", "Te", "Te", "Zn", "Te", "Zn", "Te", "Zn", "Zn", "Zn", "Zn", "Zn", "Te", "Zn", "Te", "Te", "Te", "Te", "Te", "Te", "Te", "Zn", "Zn", "Zn", "Zn", "Ga", "Pd", "Pd", "Pd", "Ga", "Ga", "Pd", "Pd", "Pd", "Pd", "Pd", "Pd", "Ga", "Ga", "Ga", "Pd", "Pd", "Pd", "Ga", "Ga", "Ga", "Ga", "Ga", "Ga", "Pd", "Pd", "Pd", "Ga", "Ga", "Ga", "Pd", "Pd", "Pd", "Pd", "Pd", "Pd", "Ga", "Ga", "Ga", "Pd", "Pd", "Pd", "Ga", "Ga", "Ga", "Ga", "Ga", "Ga", "Pd", "Pd", "Pd", "Ga", "Ga", "Ga", "Pd", "Pd", "Pd", "Pd", "Pd", "Pd", "Ga", "Ga", "Ga", "Pd", "Pd", "Pd"], "cartesian_positions_angstrom": [[6.902, 3.549, -16.283], [1.174, 11.689, -16.268], [4.024, 7.648, -16.167], [6.966, 0.5, -15.902], [4.015, 4.509, -15.797], [1.12, 8.61, -15.813], [2.267, 2.118, -15.274], [4.821, 2.116, -15.279], [7.743, 10.302, -15.219], [5.111, 10.206, -15.106], [1.887, 6.229, -15.142], [7.943, 6.152, -15.06], [3.158, 11.877, -14.517], [6.027, 7.782, -14.375], [0.26, 3.772, -14.463], [0.326, 0.813, -14.307], [6.003, 4.71, -14.258], [3.083, 8.924, -14.071], [6.02, 12.105, -13.656], [6.918, 2.424, -13.681], [3.015, 3.978, -13.515], [4.069, 6.344, -13.633], [0.258, 8.052, -13.449], [1.152, 10.574, -13.529], [4.12, 1.532, -12.903], [7.001, 9.884, -12.798], [0.956, 5.45, -12.677], [4.142, 10.808, -12.434], [1.702, 1.89, -12.029], [8.386, 11.836, -11.973], [6.77, 7.476, -11.764], [2.375, 7.624, -11.787], [6.333, 1.372, -11.306], [4.306, 4.696, -9.896], [0.038, 4.743, -9.894], [4.311, 10.65, -9.768], [0.034, 10.626, -9.677], [6.497, 9.148, -9.654], [2.158, 3.236, -9.589], [2.183, 9.148, -9.536], [6.489, 3.359, -9.499], [4.319, 6.017, -7.64], [8.632, 6.102, -7.613], [4.337, 0.041, -7.578], [2.162, 1.531, -7.586], [0.01, 12.229, -7.576], [6.512, 1.549, -7.536], [6.455, 7.596, -7.528], [2.171, 7.57, -7.484], [0.0, 10.701, -5.405], [0.0, 4.586, -5.405], [4.324, 10.701, -5.405], [4.324, 4.586, -5.405], [2.162, 3.057, -5.405], [2.162, 9.172, -5.405], [6.486, 3.057, -5.405], [6.486, 9.172, -5.405], [2.162, 1.529, -3.243], [2.162, 7.643, -3.243], [6.486, 1.529, -3.243], [6.486, 7.643, -3.243], [4.324, 6.115, -3.243], [4.324, 0.0, -3.243], [0.0, 6.115, -3.243], [0.0, 0.0, -3.243], [4.324, 4.586, -1.081], [4.324, 10.701, -1.081], [0.0, 4.586, -1.081], [0.0, 10.701, -1.081], [6.486, 9.172, -1.081], [6.486, 3.057, -1.081], [2.162, 9.172, -1.081], [2.162, 3.057, -1.081], [6.486, 7.643, 1.081], [6.486, 1.529, 1.081], [2.162, 7.643, 1.081], [2.162, 1.529, 1.081], [0.0, 0.0, 1.081], [0.0, 6.115, 1.081], [4.324, 0.0, 1.081], [4.324, 6.115, 1.081], [0.0, 10.701, 3.243], [0.0, 4.586, 3.243], [4.324, 10.701, 3.243], [4.324, 4.586, 3.243], [2.162, 3.057, 3.243], [2.162, 9.172, 3.243], [6.486, 3.057, 3.243], [6.486, 9.172, 3.243], [2.162, 1.529, 5.405], [2.162, 7.643, 5.405], [6.486, 1.529, 5.405], [6.486, 7.643, 5.405], [4.324, 6.115, 5.405], [4.324, 0.0, 5.405], [0.0, 6.115, 5.405], [0.0, 0.0, 5.405], [2.161, 9.22, 7.509], [6.472, 3.047, 7.55], [2.173, 3.064, 7.555], [8.638, 4.572, 7.572], [6.487, 9.182, 7.566], [8.644, 10.719, 7.571], [4.331, 4.596, 7.588], [4.327, 10.718, 7.608], [2.159, 7.633, 9.611], [6.475, 1.463, 9.67], [8.641, 6.155, 9.698], [2.168, 1.531, 9.714], [4.33, 6.147, 9.749], [6.487, 7.671, 9.75], [0.027, 12.174, 9.799], [4.291, 12.194, 9.846], [6.411, 3.218, 11.58], [2.07, 9.233, 11.65], [2.195, 3.138, 11.797], [8.634, 4.594, 11.855], [6.584, 9.278, 11.854], [4.331, 4.742, 11.994], [4.292, 10.624, 12.062], [0.03, 10.805, 12.024], [2.09, 7.225, 13.744], [6.399, 1.752, 13.819], [2.397, 1.415, 13.892], [6.655, 7.935, 14.262], [8.6, 5.45, 14.392], [4.913, 5.862, 14.578], [3.564, 11.016, 14.704], [0.064, 2.144, 14.95], [1.399, 9.316, 15.117], [1.024, 11.85, 15.565], [6.703, 3.904, 15.514], [4.01, 8.186, 15.497], [7.089, 11.952, 15.739], [4.145, 3.745, 15.818], [2.232, 5.504, 16.113], [7.853, 9.55, 16.238], [5.139, 1.411, 16.294], [2.158, 2.424, 16.451], [5.095, 10.706, 16.633], [7.801, 6.553, 16.519], [0.187, 4.199, 17.022], [3.123, 0.124, 17.234], [5.843, 8.299, 17.262], [5.016, 5.812, 17.22], [2.306, 9.926, 17.31], [8.009, 1.69, 17.348], [3.014, 7.394, 17.713], [0.213, 11.357, 17.933], [6.033, 3.284, 17.912], [0.232, 8.335, 18.19], [2.964, 4.345, 18.276], [5.996, 0.233, 18.356], [3.849, 1.951, 18.879], [6.768, 10.023, 18.934], [0.948, 5.949, 18.811], [4.191, 9.994, 19.068], [7.014, 5.927, 18.926], [1.295, 1.886, 18.96], [2.239, 11.63, 19.648], [5.106, 7.52, 19.641], [8.005, 3.477, 19.632], [2.221, 8.556, 19.868], [5.045, 4.515, 19.872], [7.999, 0.426, 19.966], [0.234, 10.267, 20.618], [3.089, 6.221, 20.558], [5.968, 2.142, 20.588], [5.101, 11.934, 20.65], [8.005, 7.869, 20.59], [2.205, 3.783, 20.626], [3.103, 1.241, 21.243], [6.002, 9.361, 21.277], [0.212, 5.326, 21.191], [3.079, 10.425, 21.732], [5.99, 6.332, 21.662], [0.212, 2.246, 21.694], [0.963, 12.061, 22.326], [3.86, 8.016, 22.31], [6.731, 3.929, 22.274], [1.287, 8.012, 22.306], [4.158, 3.886, 22.312], [7.031, 12.027, 22.377], [8.009, 9.582, 23.084], [2.237, 5.52, 22.956], [5.108, 1.428, 23.025], [8.016, 6.547, 23.225], [2.219, 2.443, 23.308], [5.099, 10.588, 23.32], [6.004, 8.243, 23.997], [0.232, 4.146, 23.92], [3.075, 0.072, 24.023], [2.2, 9.914, 24.056], [5.118, 5.839, 23.982], [8.007, 1.685, 24.051]]}}], "notes_on_the_results": {"notes": ["the search could add or remove atoms at the chemical potentials given, as if from a reservoir, and the interface energy includes what that gained; had the two crystals been their only source, with pure elements left over, the same cells would give 1.48 J/m², or less if those elements reacted in turn", "the calculated gap is 0.2 to 0.4 eV narrower than the measured one"]}, "run_times": ["structure search with the learned potential PET-MAD, 2 runs (188 to 195 atoms): 1,176 to 1,622 s each on 16 vCPUs (AMD EPYC).", "r²SCAN relaxation in our DFT code, 2 runs (188 to 195 atoms): 213 to 243 s each on 60 vCPUs (Intel Xeon).", "r²SCAN single point in our DFT code (188 atoms): 991 s on 60 vCPUs (Intel Xeon).", "r²SCAN single point in our DFT code (195 atoms): 167 s on 60 vCPUs (AMD EPYC)."]}